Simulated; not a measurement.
{"formula": "MgZnSnF6", "space_group": "P312", "property": "quasiparticle band gap", "method": {"name": "G₀W₀ from r²SCAN, without phonons or spin–orbit coupling, but for the values that name the coupling", "program": "dft", "known_error": "In our tests on 16 semiconductors with heavy atoms, none an oxide, G₀W₀ from r²SCAN missed the measured band gap by 0.2 eV on average without spin–orbit coupling, and by 0.13 with it."}, "notes": ["For the gap with spin–orbit coupling, each band edge is moved as the coupling moves it in r²SCAN.", "Excitons absorb light below this gap: in our calculations on halides by 0.1 eV in a network with a narrow gap, as in PbI₂, and by 0.5 to 2.3 eV where the gap is wide or the complexes are separate, as in NaCl, LiF and Cs₂TiBr₆.", "The DFT code gives the quasiparticle levels, and our own scripts extrapolate them in plane waves and k-points and interpolate them onto a denser mesh of k-points.", "Coordinates of k are in the reciprocal axes of the conventional cell."], "structure": {"cell": {"a": 5.294, "c": 5.104}, "sites": [["Mg", "1a", 0, 0, 0], ["Zn", "1c", "1/3", "2/3", 0], ["Sn", "1f", "2/3", "1/3", 0.5], ["F", "6l", 0.0284, 0.3273, 0.2137]], "relaxed_in": "r²SCAN", "starting_structure": "a calculated one from the Alexandria database"}, "values": {"band_gap_eV": 6.79, "gap_type": "indirect", "valence_top_at": "near k = (0.67, −0.33, 0.17)", "conduction_bottom_at": "A", "least_direct_gap_eV": 7.1, "least_direct_gap_at": "A", "numerical_error_eV": 0.11, "quasiparticle_weight_at_valence_top": 0.81, "quasiparticle_weight_at_conduction_bottom": 0.85, "gap_between_the_same_states_in_r²SCAN_eV": 4.06, "gap_between_the_same_states_with_bare_exchange_eV": 12.0, "band_gap_with_spin_orbit_eV": 6.76, "least_direct_gap_with_spin_orbit_eV": 7.07}, "ground_state": {"method": "r²SCAN", "program": "dft", "energy_above_hull_meV_per_atom": 58, "band_gap_eV": 4.05, "band_gap_with_spin_orbit_eV": 4.02, "magnetic_order": "none"}, "notes_on_the_results": {"notes": ["On 64 k-points, with the screening and the empty bands cut off at 100 eV, G₀W₀'s gap is an unconverged 6.35 eV. Extrapolating the mesh, from 24 and 64 points, changes that by −0.02 eV. Extrapolating the basis, by runs with harder PAW files and cutoffs of up to 260 eV on a coarser mesh, and by a remainder that is fitted to higher cutoffs in small cells, changes it by +0.46 eV. An edge lies between the mesh's points, where the correction is interpolated. The numerical error is about ±0.11 eV, mostly from the basis."]}, "run_times": {"this_property": ["G₀W₀@r²SCAN quasiparticle energies with their ground state, 6 runs (9 atoms): from 7 s (2×2×2 k-mesh, 320 bands, 100 eV screening cutoff) to 51 s (2×2×2 k-mesh, 1,226 bands, 260 eV screening cutoff) on 4 vCPUs (Intel Xeon), summing to 2.5 min.", "r²SCAN single point with band energies, 2 runs (9 atoms, 81 k-points): 7 s (bands at 4 k-points) and 7 s (bands at 2 k-points) on 4 vCPUs (Intel Xeon).", "r²SCAN+SOC single point with band energies (9 atoms, 81 k-points, with a search for the band edges over many further k-points): 6 s on 16 vCPUs (Intel Xeon).", "Together these used 12 vCPU-minutes."]}}